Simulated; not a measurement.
{"property": "core-level binding energies and their shifts (XPS)", "surface": "α-cristobalite SiO₂(101) with 4.9 single silanols per nm²", "species": "What this step leaves on the surface.", "step": "Ligand's removal by a hydrogen atom, on α-cristobalite SiO₂(101) with 4.9 single silanols per nm²: first SiMe₂(NMe₂)₂ binds at O–H and loses NMe₂ as HNMe₂; and in this step an H atom takes the grafted group's Me, as CH₄", "equation": "O–SiMe₂(NMe₂)* + H → O–SiMe(NMe₂)* + CH₄", "notation": "A star marks what is bound to the surface. The atoms before a grafted atom count the surface's hydrogens that its ligands have taken, and it may be bonded to more. Me is methyl and NMe₂ is dimethylamido.", "molecules": ["SiMe₂(NMe₂)₂, bis(dimethylamino)dimethylsilane", "H, hydrogen atom", "CH₄, methane"], "structure_from": "r²SCAN+rVV10 in our DFT code relaxed it, after a search with a learned potential. In that functional the step's energy is -0.65 eV, where a negative one is downhill. That doesn't show that the step occurs, and the product may have lower forms.", "series": ["Core levels after a step on α-cristobalite SiO₂(101) with 4.9 single silanols per nm²: first a precursor of Si binds at O–H and loses NMe₂ as HNMe₂; and in this step an H atom takes the grafted group's Me, as CH₄, changing the rest of the precursor", "Core levels after a step on α-cristobalite SiO₂(101) with 4.9 single silanols per nm²: first SiMe₂(NMe₂)₂ binds at O–H and loses NMe₂ as HNMe₂; and in this step an H atom takes the grafted group's L, as HL, changing which ligand L reacts"], "slab": "The slab was cut from the bulk crystal, with two sheets of tetrahedra. Its lowest layers are held at the bulk's places, and their cut bonds are capped with H. Its top was annealed with the learned potential PET-MAD-S 1.6, and r²SCAN+rVV10 then chose among several forms. Here its cell has 64 O, 33 Si, 24 H, 3 C and N in all, on 1.63 nm², which makes 0.61 of the added species per nm².", "definition": "A binding energy is the energy that takes one electron out of that atom's core shell, with the other electrons relaxed and the nuclei held, as in the main line of an X-ray photoelectron spectrum (XPS). It counts from the clean face's vacuum level, with the substrate's own lines held where they are on the clean face, as spectra are aligned in practice. A measured spectrum counts from the sample's Fermi level, and so lies several eV lower, so it's the distances between the lines here, the substrate's included, that compare with one. A shift is this line less the other, so that a positive one is a higher binding energy. Its initial-state part is the change in the depth of the shell's Kohn–Sham level without a hole, and its final-state part is the rest, which is negative where the hole is better screened. Satellites, multiplets and vibrations are left out.", "method": "Plane-wave PAW DFT in VASP 6.6.1, in r²SCAN, HSE06 and PBEsol, all on that one structure, with a cutoff of 450 eV, real-space projectors, Gaussian smearing of 0.05 eV, the Γ point, and the Coulomb kernel cut off across the vacuum. The PAW files are O, Si_GW, H, C and N_GW. Each energy is the difference of two self-consistent total energies, with and without the hole (ΔSCF). The hole is spherical and has no spin, and the rest of the core is frozen. The runs are spin-polarised, with the total moment held at 1 μB. The electron leaves the slab. Our own classical correction turns the thin slab, with a hole in every cell, into a thick solid with one hole. It treats the hole as a charge in a layered dielectric (after Komsa and Pasquarello, Phys. Rev. Lett. 110, 095505, 2013), whose permittivity is the slab's own answer to a field in r²SCAN. With a hole the bands' fillings are held, with few or no empty bands, so VASP's warnings of too few bands and of their order are expected. The energy is minimised until a step gains under 3 meV, or for at most 21 steps (twice, if those still gain over 30), in PBEsol from the ground state's orbitals, and then in each other functional from the last one's. That aims at the state which grows out of the ground state, though where the hole pulls an empty level down, electrons can drift into it. Charges are Bader's, from critic2, and count the hole's own. They're only a rough guide to a shift, since a hole makes its atom's basin swell, and the border between two atoms of one element moves easily. So a species' gain of Bader electrons overstates what the hole draws from the slab, most of all where its atom is bonded to the surface. A bond here is a distance within about 0.4 Å of the sum of two covalent radii. For H that is 0.3 Å, so a line's fragment may be named without an H that bridges to the surface.", "scale": "The calculation gives only differences, so each functional is made to match one measured line of each element, which no shift depends on: Si 2p3/2 at 107.1 eV in SiH4 gas (our estimate from the 107.3 eV that Ozaki et al., 2016 give for Si 2p, which we take for the doublet's centre); N 1s at 405.52 eV in NH3 gas (as given by Jana and Herbert, 2023); C 1s at 290.84 eV in CH4 gas (as given by Wang and Chong, 2025); O 1s at 539.9 eV in H2O gas (as given by Ozaki et al., 2016).", "known_errors": "Our lab check was on OH, water and small molecules on oxides, half of them on TiO₂. r²SCAN missed 14 measured shifts between two lines of one element in one sample by 0.30 eV on average, or 11% of their mean size (HSE06 by 0.31 eV and PBEsol by 0.29 eV), and by 1.1 at most, and had the right sign in 14 of the 14 of 0.2 eV or more. It missed 4 distances between lines of unlike elements by 0.34 eV on average, or 0.16% (HSE06 by 0.26 eV and PBEsol by 0.53 eV), and by 0.5 at most. That met our own marks. It had no case like this one, with such a species on this sort of substrate, so these values' errors may be larger. On the molecules by which we chose the PAW files, r²SCAN's shifts differed on average from those of all-electron PySCF, whose whole core relaxes, by 0.18 eV for Si (7%; 6 molecules; 0.11 eV in the final-state part alone), 0.04 eV for N (1%; 8 molecules; 0.02 eV in the final-state part alone), 0.05 eV for C (1%; 10 molecules; 0.03 eV in the final-state part alone) and 0.03 eV for O (2%; 8 molecules; 0.05 eV in the final-state part alone). In tests on a few insulators and semiconductors, a line moved by 0.03 eV on average and 0.16 at most with the holes twice as far apart, at the same coverage (21 holes, in PBEsol); by 0.03 eV on average and 0.10 at most with a thicker slab (9 holes, in PBEsol); by 0.01 eV on average and 0.08 at most with a finer k-mesh (15 holes, in PBEsol); by 0.03 eV on average and 0.13 at most with a cutoff of 600 eV and exact projectors (9 holes, in r²SCAN). Between our thin slabs of one compound, the distance of the substrate's own lines from each other varies by up to about 0.4 eV (0.7 in SrTiO₃). No shift of a surface species from a free molecule was checked against measurements, and such a one also has the error of the face's vacuum level. The lines are for this coverage, and include the field of the species in the other cells. In three PBEsol tests outside metals, a quarter of the coverage moved a line by 0.14 to 0.37 eV, or 14 to 27% of the species' change to the vacuum level. A line also depends on its structure: bonds 0.02 Å shorter moved one molecule's Hf 4f by 0.22 eV.", "substrate": {"about": "Its own lines are of a hole on one atom near the clean slab's middle, which is only 4 Å under its outermost atoms, moved by their initial-state shifts to the mean of that element's atoms there.", "binding_energy_eV": {"Si 2p3/2": {"r²SCAN": 108.64, "HSE06": 108.69, "PBEsol": 108.4}, "O 1s": {"r²SCAN": 537.97, "HSE06": 537.95, "PBEsol": 537.94}}, "electronic_permittivity_in_the_slab's_middle_in_r²SCAN": 2.2, "change_of_the_vacuum_level_from_the_clean_face's_in_r²SCAN_eV": -0.47}, "lines": [{"line": "Si 2p3/2", "atom": "Si1", "which_is": "Si in C3H9NSi, bonded to N and C, and to O of the surface", "atoms_like_it_with_itself": 1, "bond_lengths_ang": {"N": [1.76], "C": [1.86], "surface O": [1.64]}, "height_over_the_clean_face's_outermost_heavy_atom_ang": 1.6, "binding_energy_eV": {"r²SCAN": 107.01, "HSE06": 107.1, "PBEsol": 106.93}, "shifts": [{"from": "the substrate's own line", "eV": {"r²SCAN": -1.63, "HSE06": -1.59, "PBEsol": -1.47}, "initial-state_part_in_r²SCAN_eV": -1.11, "final-state_part_in_r²SCAN_eV": -0.52}, {"from": "free SiMe2(NMe2)2's Si bonded to 2 N and 2 C", "eV": {"r²SCAN": 1.07, "HSE06": 1.13, "PBEsol": 1.03}, "initial-state_part_in_r²SCAN_eV": 1.72, "final-state_part_in_r²SCAN_eV": -0.65}], "in_r²SCAN": {"bader_charge_without_and_with_the_hole_e": [2.23, 2.03], "species'_gain_of_bader_electrons_with_the_hole": 0.26, "moment_without_and_with_the_hole_muB": [0.27, 0.27], "correction_for_the_hole's_images_already_included_eV": 2.21}}, {"line": "N 1s", "atom": "N2", "which_is": "N in C3H9NSi, bonded to 2 C and Si", "atoms_like_it_with_itself": 1, "bond_lengths_ang": {"C": [1.47, 1.47], "Si": [1.76]}, "hydrogen_bonds": ["accepted from O, 1.65 Å from the H"], "height_over_the_clean_face's_outermost_heavy_atom_ang": 1.7, "binding_energy_eV": {"r²SCAN": 404.56, "HSE06": 404.6, "PBEsol": 404.73}, "shifts": [{"from": "free SiMe2(NMe2)2's N bonded to 2 C and Si", "eV": {"r²SCAN": 0.91, "HSE06": 0.92, "PBEsol": 0.91}, "initial-state_part_in_r²SCAN_eV": 1.73, "final-state_part_in_r²SCAN_eV": -0.82}], "in_r²SCAN": {"bader_charge_without_and_with_the_hole_e": [-1.51, -1.33], "species'_gain_of_bader_electrons_with_the_hole": 0.14, "correction_for_the_hole's_images_already_included_eV": 2.25}}, {"line": "C 1s", "atom": "C3", "which_is": "C in C3H9NSi, bonded to 3 H and N", "atoms_like_it_with_itself": 2, "bond_lengths_ang": {"H": [1.09, 1.09, 1.1], "N": [1.47]}, "height_over_the_clean_face's_outermost_heavy_atom_ang": 1.7, "binding_energy_eV": {"r²SCAN": 291.21, "HSE06": 291.24, "PBEsol": 291.17}, "shifts": [{"from": "free SiMe2(NMe2)2's C bonded to 3 H and N", "eV": {"r²SCAN": 0.17, "HSE06": 0.19, "PBEsol": 0.16}, "initial-state_part_in_r²SCAN_eV": 0.79, "final-state_part_in_r²SCAN_eV": -0.62}], "in_r²SCAN": {"bader_charge_without_and_with_the_hole_e": [0.32, -0.79], "species'_gain_of_bader_electrons_with_the_hole": 0.08, "range_of_the_like_atoms'_initial-state_shifts_from_this_one_eV": [0.0, 0.32], "correction_for_the_hole's_images_already_included_eV": 2.24}}, {"line": "C 1s", "atom": "C4", "which_is": "C in C3H9NSi, bonded to 3 H and Si", "atoms_like_it_with_itself": 1, "bond_lengths_ang": {"H": [1.09, 1.09, 1.09], "Si": [1.86]}, "height_over_the_clean_face's_outermost_heavy_atom_ang": 1.7, "binding_energy_eV": {"r²SCAN": 289.9, "HSE06": 289.95, "PBEsol": 289.94}, "shifts": [{"from": "free SiMe2(NMe2)2's C bonded to 3 H and Si", "eV": {"r²SCAN": 0.33, "HSE06": 0.35, "PBEsol": 0.3}, "initial-state_part_in_r²SCAN_eV": 1.03, "final-state_part_in_r²SCAN_eV": -0.7}], "in_r²SCAN": {"bader_charge_without_and_with_the_hole_e": [-0.79, -1.43], "species'_gain_of_bader_electrons_with_the_hole": 0.09, "correction_for_the_hole's_images_already_included_eV": 2.24}}, {"line": "O 1s", "atom": "O5", "which_is": "surface O bonded to Si, and to Si of the species", "atoms_like_it_with_itself": 1, "bond_lengths_ang": {"Si": [1.61], "species Si": [1.64]}, "height_over_the_clean_face's_outermost_heavy_atom_ang": 0.1, "binding_energy_eV": {"r²SCAN": 537.67, "HSE06": 537.63, "PBEsol": 537.68}, "shifts": [{"from": "the substrate's own line", "eV": {"r²SCAN": -0.3, "HSE06": -0.32, "PBEsol": -0.27}, "initial-state_part_in_r²SCAN_eV": -0.11, "final-state_part_in_r²SCAN_eV": -0.19}], "in_r²SCAN": {"bader_charge_without_and_with_the_hole_e": [-1.63, -0.93], "correction_for_the_hole's_images_already_included_eV": 2.11}}], "agreement_of_the_functionals": {"shifts_whose_sign_they_agree_on": 6, "shifts_whose_sign_they_disagree_on": 0, "their_mean_span": "0.07 eV, or 10% of the shifts' mean size"}, "clean_face's_top_atoms'_binding_energies_in_r²SCAN_eV": ["O bonded to H and Si, 0.3 Å deep: 538.52", "Si bonded to 4 O, 1.4 Å deep: 108.74", "O bonded to 2 Si, 1.3 Å deep: 538.13", "Si bonded to 4 O, 1.8 Å deep: 108.64", "O bonded to 2 Si, 1.9 Å deep: 538.04", "Si bonded to 4 O, 2.3 Å deep: 108.73", "O bonded to 2 Si, 2.9 Å deep: 537.98", "Si bonded to 4 O, 2.9 Å deep: 108.63"], "structure": {"about": "In Å, with z along the outward normal. The atoms with lines are numbered, and the rest of the species and the slab's nearest atoms follow.", "cell_ang": [[12.857, 0.0, 0.0], [-2.052, 12.692, 0.0], [0.0, 0.0, 22.0]], "atoms": ["Si1 0.00 0.00 0.00", "N2 -1.53 -0.86 0.15", "C3 -1.46 -2.33 0.10", "C4 -0.28 1.84 0.17", "O5 0.55 -0.35 -1.51", "H -0.48 2.13 1.20", "H 0.63 2.36 -0.15", "H -1.11 2.18 -0.46", "C -2.46 -0.41 1.19", "H -2.54 0.68 1.19", "H -2.16 -0.74 2.19", "H -3.45 -0.82 0.98", "H -0.74 -2.65 -0.66", "H -2.44 -2.73 -0.17", "H -1.16 -2.75 1.06", "Si 0.73 0.34 -2.95", "H -2.41 -0.61 -1.22", "O 0.85 -3.92 -1.80", "H -3.23 1.64 -1.67", "O -3.33 2.60 -1.61", "O -0.63 1.15 -3.32", "O 1.97 1.38 -2.89", "O 0.95 -0.80 -4.08", "O -3.07 -0.43 -1.97", "H 1.75 -3.74 -1.52", "O -2.30 -2.66 -3.32", "O -1.75 4.41 -2.89", "Si -3.02 3.41 -2.99", "Si 0.63 -4.50 -3.30", "O 3.14 -1.98 -3.32", "Si -3.13 -1.27 -3.35"]}, "run_times": ["the ground state of a slab in VASP, in PBEsol and then r²SCAN and then HSE06, with its answer to a field (125 atoms): 2,470 s on 16 vCPUs (Intel Xeon).", "a core hole of a slab in VASP, in PBEsol and then r²SCAN and then HSE06, 5 runs (125 atoms): 947 to 1,903 s each on 16 vCPUs (AMD EPYC, Intel Xeon)."]}